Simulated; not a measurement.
{"material": "amorphous Ga₀.₉Mg₀.₁O₁.₄₅ on 4H-SiC", "family": "amorphous insulators on GaN and silicon carbide", "design": {"channel": "4H-SiC", "host": "Ga", "guest": "Mg", "share": 0.1, "nitrogen": 0}, "what": "one periodic stack of amorphous Ga₀.₉Mg₀.₁O₁.₄₅ and 4H-SiC(0001), with two interfaces", "formula": "Ga42Mg5C120H24O80Si120", "method": "Quenched from the melt with the learned potential PET-MAD, and partly relaxed in r²SCAN with the channel's inner planes held. The barriers use this stack's line-up, HSE06 edges for the channel, and dielectric-dependent PBE0 edges for the vibrating glass. The channel is two mirrored halves, whose backs are capped with hydrogen and face each other across a gap.", "check_against_measurements": {"summary": "Barriers for holes were compared with 18 photoemission values from three groups, mostly of simple oxides on GaN. A change of insulator within one group's values was 0.63 eV off, against 1.03 eV for predicting no change, but among the metal oxides alone it was hardly better than predicting no change. Barriers for electrons failed the same check (1.6 eV off, no better than no change), and oxynitrides, the interface's own dipole and the other properties are unchecked.", "properties": {"barrier for holes": {"bar": "missed, with an error in a change of 0.63 eV, where 0.5 was allowed and predicting no change gives 1.03", "least_change_taken_as_resolved": "0.65 eV"}}, "failed": {"barrier for electrons": "an error in a change of 1.63 eV, against a bar of 0.50 and 1.60 for predicting no change"}}, "known_limit": "Against 12 measured cases on GaN and SiC, ten of this method's conduction edges were within about 0.8 eV, as often high as low. MgO's was about 3 eV too low, and that of an oxide of Al and Ti 1.5 eV too high. So a change in the barrier for electrons between insulators was no better than predicting none.", "caveats": ["By our own rule, a cell is partly crystallised if its cations' strongest Bragg peak is over half a perfect crystal's. Glassy ones have 0.15 to 0.4 of it, and some lie between.", "The hybrid's gaps of these glasses can miss those of real films by about 2 eV either way. Silica's is 9.9 eV against a measured 8.9 (Afanas'ev and Stesmans, 2000), and MgO's barriers on GaN are 2.3 eV for holes and 0.1 for electrons, against a measured 1.2 and 2.8 (Supardan and colleagues, 2019)."], "quench_ps": 13.8, "partly_crystallised": false, "strongest_bragg_peak_of_the_cations": 0.226, "barriers_ev": {"electrons": -0.981, "holes": 2.67}, "r2scan_gap_at_one_k_point_ev": 1.577, "largest_force_left_ev_angstrom": 0.075, "structure_from_learned_potential": {"lattice_angstrom": [[9.228, 5.328, 0.0], [-9.228, 5.328, 0.0], [0.0, 0.0, 45.098]], "sites_fractional": [["Si", 0.9983, 0.5034, 0.608], ["Si", 0.1677, 0.8358, 0.6073], ["Si", 0.0009, 0.0052, 0.6075], ["Si", 0.1704, 0.3407, 0.61], ["Si", 0.3305, 0.67, 0.6069], ["Si", 0.3321, 0.1686, 0.6078], ["Si", 0.4988, 0.5026, 0.6077], ["Si", 0.6665, 0.8391, 0.6073], ["Si", 0.4991, 0.0039, 0.6082], ["Si", 0.667, 0.34, 0.6095], ["Si", 0.8318, 0.6723, 0.609], ["Si", 0.8326, 0.1696, 0.6085], ["C", 0.1644, 0.6684, 0.5933], ["C", 0.333, 0.0024, 0.5937], ["C", 0.1679, 0.1726, 0.5942], ["C", 0.3344, 0.505, 0.5935], ["C", 0.4989, 0.8372, 0.5939], ["C", 0.4999, 0.336, 0.5943], ["C", 0.6662, 0.671, 0.5943], ["C", 0.8329, 0.0035, 0.5934], ["C", 0.6658, 0.1717, 0.5946], ["C", 0.8324, 0.5046, 0.5945], ["C", 0.0001, 0.8357, 0.5943], ["C", 0.0006, 0.3366, 0.5951], ["Si", 0.166, 0.6666, 0.5517], ["Si", 0.3334, 0.0004, 0.5519], ["Si", 0.1669, 0.1682, 0.5523], ["Si", 0.3333, 0.5005, 0.552], ["Si", 0.4999, 0.834, 0.5519], ["Si", 0.5, 0.3336, 0.5523], ["Si", 0.6667, 0.6675, 0.5521], ["Si", 0.8332, 0.0007, 0.5519], ["Si", 0.6664, 0.1678, 0.5525], ["Si", 0.833, 0.5006, 0.5524], ["Si", 0.9998, 0.8333, 0.5522], ["Si", 0.0002, 0.3337, 0.5527], ["C", 0.1667, 0.5, 0.538], ["C", 0.3333, 0.8333, 0.538], ["C", 0.1667, 1.0, 0.538], ["C", 0.3333, 0.3333, 0.538], ["C", 0.5, 0.6667, 0.538], ["C", 0.5, 0.1667, 0.538], ["C", 0.6667, 0.5, 0.538], ["C", 0.8333, 0.8333, 0.538], ["C", 0.6667, 1.0, 0.538], ["C", 0.8333, 0.3333, 0.538], ["C", 0.0, 0.6667, 0.538], ["C", 0.0, 0.1667, 0.538], ["Si", 0.1667, 0.5, 0.496], ["Si", 0.3333, 0.8333, 0.496], ["Si", 0.1667, 1.0, 0.496], ["Si", 0.3333, 0.3333, 0.496], ["Si", 0.5, 0.6667, 0.496], ["Si", 0.5, 0.1667, 0.496], ["Si", 0.6667, 0.5, 0.496], ["Si", 0.8333, 0.8333, 0.496], ["Si", 0.6667, 1.0, 0.496], ["Si", 0.8333, 0.3333, 0.496], ["Si", 0.0, 0.6667, 0.496], ["Si", 0.0, 0.1667, 0.496], ["C", 0.1667, 0.6667, 0.482], ["C", 0.3333, 0.0, 0.482], ["C", 0.1667, 0.1667, 0.482], ["C", 0.3333, 0.5, 0.482], ["C", 0.5, 0.8333, 0.482], ["C", 0.5, 0.3333, 0.482], ["C", 0.6667, 0.6667, 0.482], ["C", 0.8333, 0.0, 0.482], ["C", 0.6667, 0.1667, 0.482], ["C", 0.8333, 0.5, 0.482], ["C", 0.0, 0.8333, 0.482], ["C", 0.0, 0.3333, 0.482], ["Si", 0.1667, 0.6667, 0.4402], ["Si", 0.3333, 0.0, 0.4402], ["Si", 0.1667, 0.1667, 0.4402], ["Si", 0.3333, 0.5, 0.4402], ["Si", 0.5, 0.8333, 0.4402], ["Si", 0.5, 0.3333, 0.4402], ["Si", 0.6667, 0.6667, 0.4402], ["Si", 0.8333, 0.0, 0.4402], ["Si", 0.6667, 0.1667, 0.4402], ["Si", 0.8333, 0.5, 0.4402], ["Si", 0.0, 0.8333, 0.4402], ["Si", 0.0, 0.3333, 0.4402], ["C", 1.0, 0.5, 0.4263], ["C", 0.1667, 0.8333, 0.4263], ["C", 0.0, 0.0, 0.4263], ["C", 0.1667, 0.3333, 0.4263], ["C", 0.3333, 0.6667, 0.4263], ["C", 0.3333, 0.1667, 0.4263], ["C", 0.5, 0.5, 0.4263], ["C", 0.6667, 0.8333, 0.4263], ["C", 0.5, 1.0, 0.4263], ["C", 0.6667, 0.3333, 0.4263], ["C", 0.8333, 0.6667, 0.4263], ["C", 0.8333, 0.1667, 0.4263], ["Si", 1.0, 0.5, 0.3843], ["Si", 0.1667, 0.8333, 0.3843], ["Si", 0.0, 0.0, 0.3843], ["Si", 0.1667, 0.3333, 0.3843], ["Si", 0.3333, 0.6667, 0.3843], ["Si", 0.3333, 0.1667, 0.3843], ["Si", 0.5, 0.5, 0.3843], ["Si", 0.6667, 0.8333, 0.3843], ["Si", 0.5, 1.0, 0.3843], ["Si", 0.6667, 0.3333, 0.3843], ["Si", 0.8333, 0.6667, 0.3843], ["Si", 0.8333, 0.1667, 0.3843], ["C", 0.1667, 0.6667, 0.3704], ["C", 0.3333, 0.0, 0.3704], ["C", 0.1667, 0.1667, 0.3704], ["C", 0.3333, 0.5, 0.3704], ["C", 0.5, 0.8333, 0.3704], ["C", 0.5, 0.3333, 0.3704], ["C", 0.6667, 0.6667, 0.3704], ["C", 0.8333, 0.0, 0.3704], ["C", 0.6667, 0.1667, 0.3704], ["C", 0.8333, 0.5, 0.3704], ["C", 0.0, 0.8333, 0.3704], ["C", 0.0, 0.3333, 0.3704], ["H", 0.1667, 0.6667, 0.3466], ["H", 0.3333, 0.0, 0.3466], ["H", 0.1667, 0.1667, 0.3466], ["H", 0.3333, 0.5, 0.3466], ["H", 0.5, 0.8333, 0.3466], ["H", 0.5, 0.3333, 0.3466], ["H", 0.6667, 0.6667, 0.3466], ["H", 0.8333, 0.0, 0.3466], ["H", 0.6667, 0.1667, 0.3466], ["H", 0.8333, 0.5, 0.3466], ["H", 0.0, 0.8333, 0.3466], ["H", 0.0, 0.3333, 0.3466], ["Si", 0.0029, 0.5039, 0.0007], ["Si", 0.1689, 0.8382, 0.001], ["Si", 0.9984, 0.9996, 0.9996], ["Si", 0.1709, 0.3356, 0.9993], ["Si", 0.3324, 0.665, 0.9998], ["Si", 0.3366, 0.1688, 0.0008], ["Si", 0.5026, 0.4981, 0.001], ["Si", 0.666, 0.8328, 0.9995], ["Si", 0.5024, 0.0055, 0.998], ["Si", 0.6738, 0.3371, 0.0007], ["Si", 0.8344, 0.6686, 0.0008], ["Si", 0.8392, 0.1657, 0.9989], ["C", 0.1684, 0.6697, 0.0145], ["C", 0.3364, 0.0032, 0.014], ["C", 0.1675, 0.1676, 0.0131], ["C", 0.3359, 0.5001, 0.0137], ["C", 0.4994, 0.8355, 0.0123], ["C", 0.5041, 0.333, 0.0147], ["C", 0.6669, 0.6666, 0.0144], ["C", 0.8335, 0.9995, 0.0141], ["C", 0.6718, 0.1683, 0.0128], ["C", 0.837, 0.5036, 0.0146], ["C", 0.0005, 0.8354, 0.014], ["C", 0.0041, 0.3358, 0.0132], ["Si", 0.167, 0.6672, 0.056], ["Si", 0.3343, 0.0006, 0.0558], ["Si", 0.1664, 0.1668, 0.0556], ["Si", 0.3336, 0.5, 0.0558], ["Si", 0.4998, 0.8341, 0.055], ["Si", 0.5009, 0.3331, 0.0562], ["Si", 0.6666, 0.6667, 0.0559], ["Si", 0.8332, 0.9999, 0.0557], ["Si", 0.6675, 0.1665, 0.0552], ["Si", 0.8339, 0.5007, 0.0562], ["Si", 0.9998, 0.8337, 0.0559], ["Si", 0.0008, 0.3336, 0.0555], ["C", 0.1667, 0.5, 0.0697], ["C", 0.3333, 0.8333, 0.0697], ["C", 0.1667, 1.0, 0.0697], ["C", 0.3333, 0.3333, 0.0697], ["C", 0.5, 0.6667, 0.0697], ["C", 0.5, 0.1667, 0.0697], ["C", 0.6667, 0.5, 0.0697], ["C", 0.8333, 0.8333, 0.0697], ["C", 0.6667, 1.0, 0.0697], ["C", 0.8333, 0.3333, 0.0697], ["C", 0.0, 0.6667, 0.0697], ["C", 0.0, 0.1667, 0.0697], ["Si", 0.1667, 0.5, 0.1117], ["Si", 0.3333, 0.8333, 0.1117], ["Si", 0.1667, 1.0, 0.1117], ["Si", 0.3333, 0.3333, 0.1117], ["Si", 0.5, 0.6667, 0.1117], ["Si", 0.5, 0.1667, 0.1117], ["Si", 0.6667, 0.5, 0.1117], ["Si", 0.8333, 0.8333, 0.1117], ["Si", 0.6667, 1.0, 0.1117], ["Si", 0.8333, 0.3333, 0.1117], ["Si", 0.0, 0.6667, 0.1117], ["Si", 0.0, 0.1667, 0.1117], ["C", 0.1667, 0.6667, 0.1256], ["C", 0.3333, 0.0, 0.1256], ["C", 0.1667, 0.1667, 0.1256], ["C", 0.3333, 0.5, 0.1256], ["C", 0.5, 0.8333, 0.1256], ["C", 0.5, 0.3333, 0.1256], ["C", 0.6667, 0.6667, 0.1256], ["C", 0.8333, 0.0, 0.1256], ["C", 0.6667, 0.1667, 0.1256], ["C", 0.8333, 0.5, 0.1256], ["C", 0.0, 0.8333, 0.1256], ["C", 0.0, 0.3333, 0.1256], ["Si", 0.1667, 0.6667, 0.1675], ["Si", 0.3333, 0.0, 0.1675], ["Si", 0.1667, 0.1667, 0.1675], ["Si", 0.3333, 0.5, 0.1675], ["Si", 0.5, 0.8333, 0.1675], ["Si", 0.5, 0.3333, 0.1675], ["Si", 0.6667, 0.6667, 0.1675], ["Si", 0.8333, 0.0, 0.1675], ["Si", 0.6667, 0.1667, 0.1675], ["Si", 0.8333, 0.5, 0.1675], ["Si", 0.0, 0.8333, 0.1675], ["Si", 0.0, 0.3333, 0.1675], ["C", 1.0, 0.5, 0.1813], ["C", 0.1667, 0.8333, 0.1813], ["C", 0.0, 0.0, 0.1813], ["C", 0.1667, 0.3333, 0.1813], ["C", 0.3333, 0.6667, 0.1813], ["C", 0.3333, 0.1667, 0.1813], ["C", 0.5, 0.5, 0.1813], ["C", 0.6667, 0.8333, 0.1813], ["C", 0.5, 1.0, 0.1813], ["C", 0.6667, 0.3333, 0.1813], ["C", 0.8333, 0.6667, 0.1813], ["C", 0.8333, 0.1667, 0.1813], ["Si", 1.0, 0.5, 0.2233], ["Si", 0.1667, 0.8333, 0.2233], ["Si", 0.0, 0.0, 0.2233], ["Si", 0.1667, 0.3333, 0.2233], ["Si", 0.3333, 0.6667, 0.2233], ["Si", 0.3333, 0.1667, 0.2233], ["Si", 0.5, 0.5, 0.2233], ["Si", 0.6667, 0.8333, 0.2233], ["Si", 0.5, 1.0, 0.2233], ["Si", 0.6667, 0.3333, 0.2233], ["Si", 0.8333, 0.6667, 0.2233], ["Si", 0.8333, 0.1667, 0.2233], ["C", 0.1667, 0.6667, 0.2373], ["C", 0.3333, 0.0, 0.2373], ["C", 0.1667, 0.1667, 0.2373], ["C", 0.3333, 0.5, 0.2373], ["C", 0.5, 0.8333, 0.2373], ["C", 0.5, 0.3333, 0.2373], ["C", 0.6667, 0.6667, 0.2373], ["C", 0.8333, 0.0, 0.2373], ["C", 0.6667, 0.1667, 0.2373], ["C", 0.8333, 0.5, 0.2373], ["C", 0.0, 0.8333, 0.2373], ["C", 0.0, 0.3333, 0.2373], ["H", 0.1667, 0.6667, 0.261], ["H", 0.3333, 0.0, 0.261], ["H", 0.1667, 0.1667, 0.261], ["H", 0.3333, 0.5, 0.261], ["H", 0.5, 0.8333, 0.261], ["H", 0.5, 0.3333, 0.261], ["H", 0.6667, 0.6667, 0.261], ["H", 0.8333, 0.0, 0.261], ["H", 0.6667, 0.1667, 0.261], ["H", 0.8333, 0.5, 0.261], ["H", 0.0, 0.8333, 0.261], ["H", 0.0, 0.3333, 0.261], ["O", 0.7341, 0.9332, 0.7582], ["Ga", 0.6604, 0.4909, 0.9432], ["Ga", 0.16, 0.3508, 0.7087], ["Mg", 0.0069, 0.4755, 0.7545], ["Ga", 0.1473, 0.0467, 0.7643], ["O", 0.0523, 0.2084, 0.8006], ["O", 0.184, 0.6231, 0.9132], ["O", 0.0036, 0.1835, 0.6976], ["O", 0.9986, 0.0379, 0.7443], ["O", 0.9957, 0.5188, 0.6446], ["O", 0.1793, 0.174, 0.9152], ["O", 0.2346, 0.2331, 0.8532], ["O", 0.4262, 0.6133, 0.7469], ["Ga", 0.5407, 0.5972, 0.8906], ["Ga", 0.5054, 0.7719, 0.8441], ["O", 0.1614, 0.6736, 0.7495], ["Ga", 0.1617, 0.6666, 0.6685], ["O", 0.0192, 0.9153, 0.792], ["Ga", 0.4074, 0.0067, 0.7258], ["Ga", 0.6969, 0.7347, 0.6735], ["O", 0.0155, 0.3185, 0.916], ["Ga", 0.6237, 0.3288, 0.8789], ["O", 0.1403, 0.9704, 0.6935], ["O", 0.3051, 0.6442, 0.9639], ["O", 0.8592, 0.2361, 0.7466], ["O", 0.83, 0.493, 0.7635], ["O", 0.0635, 0.4935, 0.859], ["Ga", 0.4369, 0.1113, 0.9372], ["O", 0.7093, 0.6859, 0.7867], ["O", 0.8197, 0.904, 0.6948], ["Ga", 0.3501, 0.5273, 0.6644], ["Ga", 0.8934, 0.2301, 0.7873], ["Ga", 0.646, 0.2334, 0.8224], ["O", 0.8248, 0.6665, 0.9639], ["O", 0.6638, 0.8486, 0.6442], ["Mg", 0.5819, 0.9628, 0.7797], ["O", 0.2124, 0.5444, 0.696], ["O", 0.2267, 0.9428, 0.7486], ["O", 0.5721, 0.4637, 0.746], ["Ga", 0.8228, 0.958, 0.8751], ["Ga", 0.6658, 0.0182, 0.6634], ["O", 0.9843, 0.9921, 0.9633], ["Ga", 0.8358, 0.5171, 0.6675], ["O", 0.1703, 0.8424, 0.9646], ["O", 0.2895, 0.8304, 0.6983], ["O", 0.6951, 0.3549, 0.9642], ["Ga", 0.8035, 0.8166, 0.9417], ["Ga", 0.3649, 0.9725, 0.8416], ["Ga", 0.0305, 0.8358, 0.8275], ["O", 0.8712, 0.9696, 0.914], ["O", 0.8217, 0.1615, 0.6443], ["O", 0.6436, 0.7967, 0.8718], ["O", 0.1812, 0.3318, 0.9618], ["Mg", 0.2434, 0.6469, 0.8729], ["O", 0.52, 0.3164, 0.9194], ["O", 0.5027, 0.0229, 0.9619], ["O", 0.186, 0.8352, 0.6438], ["Ga", 0.7101, 0.2315, 0.7224], ["Ga", 0.323, 0.6971, 0.7259], ["O", 0.4439, 0.1335, 0.6951], ["O", 0.1881, 0.9506, 0.8538], ["Ga", 0.0441, 0.1476, 0.839], ["O", 0.8187, 0.6704, 0.6458], ["O", 0.3452, 0.3817, 0.6972], ["O", 0.393, 0.837, 0.8603], ["O", 0.1471, 0.389, 0.7486], ["Ga", 0.2003, 0.4705, 0.9294], ["O", 0.7792, 0.4049, 0.7049], ["Ga", 0.002, 0.1445, 0.9352], ["Ga", 0.5196, 0.6434, 0.7824], ["Ga", 0.3857, 0.4154, 0.8433], ["Ga", 0.5003, 0.2922, 0.7661], ["O", 0.9009, 0.1571, 0.8626], ["O", 0.0024, 0.0037, 0.6425], ["O", 0.6717, 0.3617, 0.6462], ["O", 0.5036, 0.6768, 0.6895], ["O", 0.5098, 0.1632, 0.8532], ["O", 0.1911, 0.3635, 0.6455], ["Ga", 0.8414, 0.0528, 0.7249], ["Ga", 0.9976, 0.5441, 0.8259], ["O", 0.9046, 0.7479, 0.7373], ["Ga", 0.8554, 0.8555, 0.764], ["O", 0.7848, 0.3649, 0.8477], ["O", 0.3025, 0.2264, 0.7714], ["O", 0.6948, 0.6419, 0.9165], ["O", 0.3147, 0.6645, 0.6435], ["Ga", 0.3468, 0.3195, 0.9368], ["O", 0.4036, 0.9836, 0.8015], ["O", 0.7165, 0.1268, 0.805], ["O", 0.3788, 0.4695, 0.8038], ["O", 0.0034, 0.6493, 0.6914], ["O", 0.6661, 0.8261, 0.9639], ["O", 0.6729, 0.5692, 0.695], ["O", 0.9939, 0.4239, 0.7969], ["O", 0.5502, 0.4543, 0.8656], ["Ga", 0.7714, 0.55, 0.7293], ["O", 0.3389, 0.1619, 0.6441], ["O", 0.0069, 0.5127, 0.9639], ["O", 0.4987, 0.0007, 0.645], ["O", 0.7699, 0.3315, 0.9031], ["O", 0.8819, 0.6357, 0.8276], ["O", 0.5013, 0.4781, 0.9648], ["O", 0.5967, 0.3581, 0.8024], ["Ga", 0.0845, 0.8046, 0.7178], ["O", 0.8597, 0.1731, 0.9628], ["Ga", 0.303, 0.0, 0.6685], ["Ga", 0.9091, 0.3319, 0.8767], ["Ga", 0.4983, 0.5398, 0.7172], ["Mg", 0.8546, 0.3328, 0.9414], ["O", 0.1466, 0.7397, 0.8137], ["Ga", 0.2593, 0.8231, 0.7787], ["Ga", 0.0095, 0.0243, 0.6815], ["O", 0.3418, 0.1752, 0.9641], ["O", 0.5549, 0.1683, 0.7497], ["Mg", 0.4846, 0.3222, 0.6703], ["O", 0.3688, 0.4808, 0.9149], ["O", 0.5179, 0.7855, 0.8048], ["O", 0.4304, 0.8728, 0.7491], ["Ga", 0.1679, 0.6908, 0.9481], ["Ga", 0.2229, 0.3468, 0.7797], ["O", 0.95, 0.9502, 0.8482], ["Ga", 0.23, 0.0899, 0.8843], ["Ga", 0.7596, 0.5469, 0.7952], ["O", 0.3917, 0.5814, 0.8607], ["O", 0.3399, 0.0294, 0.904], ["O", 0.4942, 0.4992, 0.6442], ["O", 0.6819, 0.0638, 0.7034]]}, "structure_after_r2scan": {"lattice_angstrom": [[9.228, 5.328, 0.0], [-9.228, 5.328, 0.0], [0.0, 0.0, 45.098]], "sites_fractional": [["Si", 0.9975, 0.5005, 0.6075], ["Si", 0.1668, 0.8325, 0.6071], ["Si", 0.0001, 0.0021, 0.6069], ["Si", 0.169, 0.3367, 0.6095], ["Si", 0.3294, 0.6665, 0.6069], ["Si", 0.3313, 0.1658, 0.6074], ["Si", 0.498, 0.4997, 0.6072], ["Si", 0.6656, 0.8355, 0.6069], ["Si", 0.4982, 0.0007, 0.6077], ["Si", 0.6661, 0.3365, 0.6088], ["Si", 0.8309, 0.6691, 0.6086], ["Si", 0.8314, 0.1662, 0.6083], ["C", 0.164, 0.6658, 0.5932], ["C", 0.332, 0.9998, 0.5936], ["C", 0.1671, 0.1696, 0.594], ["C", 0.3334, 0.5022, 0.5935], ["C", 0.4979, 0.834, 0.5939], ["C", 0.499, 0.3334, 0.5941], ["C", 0.6654, 0.6681, 0.5942], ["C", 0.8321, 0.0007, 0.5933], ["C", 0.6651, 0.1688, 0.5944], ["C", 0.8317, 0.502, 0.5943], ["C", 0.9994, 0.8329, 0.5942], ["C", 0.9994, 0.3337, 0.5951], ["Si", 0.166, 0.6662, 0.5516], ["Si", 0.3332, 1.0, 0.5518], ["Si", 0.1669, 0.1677, 0.5522], ["Si", 0.3332, 0.5001, 0.5519], ["Si", 0.4996, 0.8334, 0.5519], ["Si", 0.4998, 0.3331, 0.5521], ["Si", 0.6666, 0.6671, 0.552], ["Si", 0.833, 0.0002, 0.5518], ["Si", 0.6663, 0.1672, 0.5523], ["Si", 0.8329, 0.5003, 0.5522], ["Si", 0.9997, 0.8327, 0.5521], ["Si", 1.0, 0.333, 0.5526], ["C", 0.1667, 0.5, 0.538], ["C", 0.3333, 0.8333, 0.538], ["C", 0.1667, 1.0, 0.538], ["C", 0.3333, 0.3333, 0.538], ["C", 0.5, 0.6667, 0.538], ["C", 0.5, 0.1667, 0.538], ["C", 0.6667, 0.5, 0.538], ["C", 0.8333, 0.8333, 0.538], ["C", 0.6667, 1.0, 0.538], ["C", 0.8333, 0.3333, 0.538], ["C", 0.0, 0.6667, 0.538], ["C", 0.0, 0.1667, 0.538], ["Si", 0.1667, 0.5, 0.496], ["Si", 0.3333, 0.8333, 0.496], ["Si", 0.1667, 1.0, 0.496], ["Si", 0.3333, 0.3333, 0.496], ["Si", 0.5, 0.6667, 0.496], ["Si", 0.5, 0.1667, 0.496], ["Si", 0.6667, 0.5, 0.496], ["Si", 0.8333, 0.8333, 0.496], ["Si", 0.6667, 1.0, 0.496], ["Si", 0.8333, 0.3333, 0.496], ["Si", 0.0, 0.6667, 0.496], ["Si", 0.0, 0.1667, 0.496], ["C", 0.1667, 0.6667, 0.482], ["C", 0.3333, 0.0, 0.482], ["C", 0.1667, 0.1667, 0.482], ["C", 0.3333, 0.5, 0.482], ["C", 0.5, 0.8333, 0.482], ["C", 0.5, 0.3333, 0.482], ["C", 0.6667, 0.6667, 0.482], ["C", 0.8333, 0.0, 0.482], ["C", 0.6667, 0.1667, 0.482], ["C", 0.8333, 0.5, 0.482], ["C", 0.0, 0.8333, 0.482], ["C", 0.0, 0.3333, 0.482], ["Si", 0.1667, 0.6667, 0.4402], ["Si", 0.3333, 0.0, 0.4402], ["Si", 0.1667, 0.1667, 0.4402], ["Si", 0.3333, 0.5, 0.4402], ["Si", 0.5, 0.8333, 0.4402], ["Si", 0.5, 0.3333, 0.4402], ["Si", 0.6667, 0.6667, 0.4402], ["Si", 0.8333, 0.0, 0.4402], ["Si", 0.6667, 0.1667, 0.4402], ["Si", 0.8333, 0.5, 0.4402], ["Si", 0.0, 0.8333, 0.4402], ["Si", 0.0, 0.3333, 0.4402], ["C", 1.0, 0.5, 0.4263], ["C", 0.1667, 0.8333, 0.4263], ["C", 0.0, 0.0, 0.4263], ["C", 0.1667, 0.3333, 0.4263], ["C", 0.3333, 0.6667, 0.4263], ["C", 0.3333, 0.1667, 0.4263], ["C", 0.5, 0.5, 0.4263], ["C", 0.6667, 0.8333, 0.4263], ["C", 0.5, 1.0, 0.4263], ["C", 0.6667, 0.3333, 0.4263], ["C", 0.8333, 0.6667, 0.4263], ["C", 0.8333, 0.1667, 0.4263], ["Si", 1.0, 0.5, 0.3843], ["Si", 0.1667, 0.8333, 0.3843], ["Si", 0.0, 0.0, 0.3843], ["Si", 0.1667, 0.3333, 0.3843], ["Si", 0.3333, 0.6667, 0.3843], ["Si", 0.3333, 0.1667, 0.3843], ["Si", 0.5, 0.5, 0.3843], ["Si", 0.6667, 0.8333, 0.3843], ["Si", 0.5, 1.0, 0.3843], ["Si", 0.6667, 0.3333, 0.3843], ["Si", 0.8333, 0.6667, 0.3843], ["Si", 0.8333, 0.1667, 0.3843], ["C", 0.1667, 0.6667, 0.3704], ["C", 0.3333, 0.0, 0.3704], ["C", 0.1667, 0.1667, 0.3704], ["C", 0.3333, 0.5, 0.3704], ["C", 0.5, 0.8333, 0.3704], ["C", 0.5, 0.3333, 0.3704], ["C", 0.6667, 0.6667, 0.3704], ["C", 0.8333, 0.0, 0.3704], ["C", 0.6667, 0.1667, 0.3704], ["C", 0.8333, 0.5, 0.3704], ["C", 0.0, 0.8333, 0.3704], ["C", 0.0, 0.3333, 0.3704], ["H", 0.1667, 0.6667, 0.3466], ["H", 0.3333, 0.0, 0.3466], ["H", 0.1667, 0.1667, 0.3466], ["H", 0.3333, 0.5, 0.3466], ["H", 0.5, 0.8333, 0.3466], ["H", 0.5, 0.3333, 0.3466], ["H", 0.6667, 0.6667, 0.3466], ["H", 0.8333, 0.0, 0.3466], ["H", 0.6667, 0.1667, 0.3466], ["H", 0.8333, 0.5, 0.3466], ["H", 0.0, 0.8333, 0.3466], ["H", 0.0, 0.3333, 0.3466], ["Si", 0.001, 0.5001, 0.0006], ["Si", 0.1674, 0.8346, 0.0005], ["Si", 0.9966, 0.9961, 0.9997], ["Si", 0.169, 0.332, 0.9994], ["Si", 0.3315, 0.662, 0.9997], ["Si", 0.3343, 0.165, 0.001], ["Si", 0.5004, 0.4949, 0.0008], ["Si", 0.6645, 0.8297, 0.9994], ["Si", 0.501, 0.002, 0.9981], ["Si", 0.672, 0.3336, 0.0007], ["Si", 0.8328, 0.6652, 0.0007], ["Si", 0.8371, 0.1618, 0.999], ["C", 0.1672, 0.6666, 0.0142], ["C", 0.3345, 0.9997, 0.0139], ["C", 0.1659, 0.1646, 0.0131], ["C", 0.3345, 0.4975, 0.0136], ["C", 0.4982, 0.8325, 0.0123], ["C", 0.5023, 0.3301, 0.0145], ["C", 0.6655, 0.6637, 0.0142], ["C", 0.832, 0.9963, 0.0142], ["C", 0.6702, 0.1654, 0.0129], ["C", 0.8355, 0.5006, 0.0145], ["C", 0.9997, 0.8322, 0.0137], ["C", 0.0023, 0.3326, 0.0131], ["Si", 0.1667, 0.6668, 0.0559], ["Si", 0.3338, 0.9999, 0.0557], ["Si", 0.1661, 0.1662, 0.0556], ["Si", 0.3334, 0.4995, 0.0557], ["Si", 0.4996, 0.8335, 0.055], ["Si", 0.5007, 0.3326, 0.0561], ["Si", 0.6663, 0.6661, 0.0558], ["Si", 0.8328, 0.9993, 0.0557], ["Si", 0.6673, 0.1661, 0.0553], ["Si", 0.8338, 0.5003, 0.0561], ["Si", 0.9996, 0.8331, 0.0558], ["Si", 0.0006, 0.3331, 0.0555], ["C", 0.1667, 0.5, 0.0697], ["C", 0.3333, 0.8333, 0.0697], ["C", 0.1667, 1.0, 0.0697], ["C", 0.3333, 0.3333, 0.0697], ["C", 0.5, 0.6667, 0.0697], ["C", 0.5, 0.1667, 0.0697], ["C", 0.6667, 0.5, 0.0697], ["C", 0.8333, 0.8333, 0.0697], ["C", 0.6667, 1.0, 0.0697], ["C", 0.8333, 0.3333, 0.0697], ["C", 0.0, 0.6667, 0.0697], ["C", 0.0, 0.1667, 0.0697], ["Si", 0.1667, 0.5, 0.1117], ["Si", 0.3333, 0.8333, 0.1117], ["Si", 0.1667, 1.0, 0.1117], ["Si", 0.3333, 0.3333, 0.1117], ["Si", 0.5, 0.6667, 0.1117], ["Si", 0.5, 0.1667, 0.1117], ["Si", 0.6667, 0.5, 0.1117], ["Si", 0.8333, 0.8333, 0.1117], ["Si", 0.6667, 1.0, 0.1117], ["Si", 0.8333, 0.3333, 0.1117], ["Si", 0.0, 0.6667, 0.1117], ["Si", 0.0, 0.1667, 0.1117], ["C", 0.1667, 0.6667, 0.1256], ["C", 0.3333, 0.0, 0.1256], ["C", 0.1667, 0.1667, 0.1256], ["C", 0.3333, 0.5, 0.1256], ["C", 0.5, 0.8333, 0.1256], ["C", 0.5, 0.3333, 0.1256], ["C", 0.6667, 0.6667, 0.1256], ["C", 0.8333, 0.0, 0.1256], ["C", 0.6667, 0.1667, 0.1256], ["C", 0.8333, 0.5, 0.1256], ["C", 0.0, 0.8333, 0.1256], ["C", 0.0, 0.3333, 0.1256], ["Si", 0.1667, 0.6667, 0.1675], ["Si", 0.3333, 0.0, 0.1675], ["Si", 0.1667, 0.1667, 0.1675], ["Si", 0.3333, 0.5, 0.1675], ["Si", 0.5, 0.8333, 0.1675], ["Si", 0.5, 0.3333, 0.1675], ["Si", 0.6667, 0.6667, 0.1675], ["Si", 0.8333, 0.0, 0.1675], ["Si", 0.6667, 0.1667, 0.1675], ["Si", 0.8333, 0.5, 0.1675], ["Si", 0.0, 0.8333, 0.1675], ["Si", 0.0, 0.3333, 0.1675], ["C", 1.0, 0.5, 0.1813], ["C", 0.1667, 0.8333, 0.1813], ["C", 0.0, 0.0, 0.1813], ["C", 0.1667, 0.3333, 0.1813], ["C", 0.3333, 0.6667, 0.1813], ["C", 0.3333, 0.1667, 0.1813], ["C", 0.5, 0.5, 0.1813], ["C", 0.6667, 0.8333, 0.1813], ["C", 0.5, 1.0, 0.1813], ["C", 0.6667, 0.3333, 0.1813], ["C", 0.8333, 0.6667, 0.1813], ["C", 0.8333, 0.1667, 0.1813], ["Si", 1.0, 0.5, 0.2233], ["Si", 0.1667, 0.8333, 0.2233], ["Si", 0.0, 0.0, 0.2233], ["Si", 0.1667, 0.3333, 0.2233], ["Si", 0.3333, 0.6667, 0.2233], ["Si", 0.3333, 0.1667, 0.2233], ["Si", 0.5, 0.5, 0.2233], ["Si", 0.6667, 0.8333, 0.2233], ["Si", 0.5, 1.0, 0.2233], ["Si", 0.6667, 0.3333, 0.2233], ["Si", 0.8333, 0.6667, 0.2233], ["Si", 0.8333, 0.1667, 0.2233], ["C", 0.1667, 0.6667, 0.2373], ["C", 0.3333, 0.0, 0.2373], ["C", 0.1667, 0.1667, 0.2373], ["C", 0.3333, 0.5, 0.2373], ["C", 0.5, 0.8333, 0.2373], ["C", 0.5, 0.3333, 0.2373], ["C", 0.6667, 0.6667, 0.2373], ["C", 0.8333, 0.0, 0.2373], ["C", 0.6667, 0.1667, 0.2373], ["C", 0.8333, 0.5, 0.2373], ["C", 0.0, 0.8333, 0.2373], ["C", 0.0, 0.3333, 0.2373], ["H", 0.1667, 0.6667, 0.261], ["H", 0.3333, 0.0, 0.261], ["H", 0.1667, 0.1667, 0.261], ["H", 0.3333, 0.5, 0.261], ["H", 0.5, 0.8333, 0.261], ["H", 0.5, 0.3333, 0.261], ["H", 0.6667, 0.6667, 0.261], ["H", 0.8333, 0.0, 0.261], ["H", 0.6667, 0.1667, 0.261], ["H", 0.8333, 0.5, 0.261], ["H", 0.0, 0.8333, 0.261], ["H", 0.0, 0.3333, 0.261], ["O", 0.7293, 0.9149, 0.7582], ["Ga", 0.6542, 0.4816, 0.9437], ["Ga", 0.1588, 0.3339, 0.7087], ["Mg", 0.0012, 0.4509, 0.7553], ["Ga", 0.1404, 0.0213, 0.7647], ["O", 0.0444, 0.1843, 0.8007], ["O", 0.176, 0.6103, 0.9131], ["O", 0.9998, 0.1676, 0.6979], ["O", 0.9932, 0.0143, 0.7444], ["O", 0.9945, 0.5152, 0.6443], ["O", 0.1723, 0.1596, 0.9151], ["O", 0.2258, 0.2126, 0.8533], ["O", 0.4238, 0.5927, 0.7466], ["Ga", 0.5327, 0.5792, 0.8905], ["Ga", 0.4969, 0.7521, 0.8436], ["O", 0.1664, 0.6421, 0.7531], ["Ga", 0.1602, 0.6581, 0.6684], ["O", 0.0112, 0.8901, 0.7922], ["Ga", 0.3976, 0.9826, 0.7251], ["Ga", 0.6921, 0.719, 0.6724], ["O", 0.0091, 0.3044, 0.9158], ["Ga", 0.613, 0.307, 0.8795], ["O", 0.1385, 0.9616, 0.6923], ["O", 0.3037, 0.6392, 0.9636], ["O", 0.8521, 0.2149, 0.7467], ["O", 0.8288, 0.4769, 0.7632], ["O", 0.0557, 0.4699, 0.8593], ["Ga", 0.4309, 0.1009, 0.9378], ["O", 0.7001, 0.6627, 0.7858], ["O", 0.8183, 0.8858, 0.6945], ["Ga", 0.3459, 0.5168, 0.6642], ["Ga", 0.884, 0.2047, 0.7874], ["Ga", 0.641, 0.2143, 0.8225], ["O", 0.8213, 0.6599, 0.9637], ["O", 0.6613, 0.8404, 0.6441], ["Mg", 0.5739, 0.9414, 0.7792], ["O", 0.2083, 0.5265, 0.6961], ["O", 0.2134, 0.9133, 0.7479], ["O", 0.567, 0.4386, 0.7447], ["Ga", 0.8146, 0.937, 0.8751], ["Ga", 0.6623, 0.0084, 0.6625], ["O", 0.9813, 0.9855, 0.9633], ["Ga", 0.8325, 0.5063, 0.667], ["O", 0.1694, 0.8364, 0.964], ["O", 0.2814, 0.8075, 0.6987], ["O", 0.6925, 0.3489, 0.9641], ["Ga", 0.7965, 0.8051, 0.9421], ["Ga", 0.3559, 0.9528, 0.8418], ["Ga", 0.0216, 0.8126, 0.8281], ["O", 0.865, 0.9547, 0.9139], ["O", 0.818, 0.1551, 0.6442], ["O", 0.6358, 0.7765, 0.8711], ["O", 0.1782, 0.3252, 0.9617], ["Mg", 0.2351, 0.6259, 0.8729], ["O", 0.5139, 0.3046, 0.9196], ["O", 0.5014, 0.0167, 0.962], ["O", 0.1854, 0.8289, 0.6438], ["Ga", 0.7037, 0.2109, 0.7222], ["Ga", 0.3178, 0.6769, 0.7265], ["O", 0.4397, 0.115, 0.6951], ["O", 0.1797, 0.9315, 0.8544], ["Ga", 0.0353, 0.126, 0.8393], ["O", 0.8161, 0.6634, 0.6456], ["O", 0.3429, 0.3656, 0.6966], ["O", 0.3847, 0.8166, 0.8599], ["O", 0.1412, 0.3631, 0.7487], ["Ga", 0.1932, 0.4597, 0.93], ["O", 0.7773, 0.3854, 0.7044], ["Ga", 0.9947, 0.1312, 0.9354], ["Ga", 0.5103, 0.6201, 0.7826], ["Ga", 0.3774, 0.3946, 0.8434], ["Ga", 0.4941, 0.2698, 0.7657], ["O", 0.8915, 0.1352, 0.8625], ["O", 0.0021, 0.9993, 0.6418], ["O", 0.6699, 0.3553, 0.6456], ["O", 0.502, 0.6615, 0.6896], ["O", 0.5028, 0.1436, 0.8528], ["O", 0.1889, 0.3554, 0.6451], ["Ga", 0.8369, 0.0328, 0.7247], ["Ga", 0.9846, 0.5179, 0.8266], ["O", 0.8935, 0.7274, 0.7367], ["Ga", 0.8478, 0.8344, 0.7642], ["O", 0.7789, 0.3447, 0.8479], ["O", 0.2963, 0.2013, 0.7712], ["O", 0.6874, 0.6289, 0.9163], ["O", 0.3123, 0.6561, 0.6437], ["Ga", 0.3394, 0.3083, 0.9369], ["O", 0.3899, 0.9584, 0.8014], ["O", 0.7061, 0.1038, 0.8049], ["O", 0.3721, 0.445, 0.8036], ["O", 0.9981, 0.6362, 0.6916], ["O", 0.6622, 0.8206, 0.9637], ["O", 0.6695, 0.5504, 0.6941], ["O", 0.9807, 0.3973, 0.7975], ["O", 0.5408, 0.4333, 0.8658], ["Ga", 0.7669, 0.5278, 0.7287], ["O", 0.3393, 0.1587, 0.6438], ["O", 0.0043, 0.5057, 0.9635], ["O", 0.496, 0.9952, 0.6447], ["O", 0.7593, 0.3074, 0.903], ["O", 0.8715, 0.613, 0.8275], ["O", 0.4963, 0.4716, 0.9645], ["O", 0.5925, 0.3369, 0.8016], ["Ga", 0.0706, 0.7966, 0.7159], ["O", 0.8558, 0.1655, 0.9629], ["Ga", 0.3039, 0.9955, 0.6669], ["Ga", 0.9018, 0.3099, 0.8774], ["Ga", 0.4961, 0.522, 0.7168], ["Mg", 0.8492, 0.3233, 0.9416], ["O", 0.1352, 0.7152, 0.8149], ["Ga", 0.2492, 0.7964, 0.7795], ["Ga", 0.0047, 0.0122, 0.6805], ["O", 0.3369, 0.1672, 0.9641], ["O", 0.5478, 0.1459, 0.7492], ["Mg", 0.4863, 0.3174, 0.6697], ["O", 0.3591, 0.4666, 0.9143], ["O", 0.5087, 0.7635, 0.8042], ["O", 0.4274, 0.8548, 0.7482], ["Ga", 0.1662, 0.6833, 0.9481], ["Ga", 0.2156, 0.3205, 0.7798], ["O", 0.9402, 0.9281, 0.8479], ["Ga", 0.2228, 0.0734, 0.8848], ["Ga", 0.7533, 0.5264, 0.7947], ["O", 0.3836, 0.5614, 0.8598], ["O", 0.3373, 0.0195, 0.9042], ["O", 0.494, 0.4958, 0.6439], ["O", 0.68, 0.0467, 0.7027]]}, "definitions": "The barrier for holes is the channel's valence edge less the insulator's, and that for electrons is the insulator's conduction edge less the channel's. By our own rule, the glass's valence edge passes over one filled level for every 20 anions, which in oxides usually puts it 0.2 to 0.7 eV under the highest, and with nitrogen can put it further. Its conduction edge passes over up to as many empty levels that are spread over fewer than ten atoms.", "run_times": ["r²SCAN and HSE06 on the channel's crystal (8 atoms): 8 s on 16 vCPUs (Intel Xeon).", "melt, quench and vibrations of the glass with PET-MAD, 6 runs (125 atoms): 1,055 to 1,255 s each on 4 vCPUs (Intel Xeon).", "r²SCAN relaxation of the glass in the DFT code, 6 runs (125 atoms): 165 to 654 s each on 16 vCPUs (AMD EPYC, Intel Xeon).", "levels of the glass in the DFT code, once with HSE06 and twice with dielectric-dependent PBE0, 6 runs (125 atoms): 412 to 789 s each on 16 vCPUs (AMD EPYC, Intel Xeon).", "melt and quench of the insulator on the channel with PET-MAD, 10 runs (295 atoms): 1,247 to 1,895 s each on 16 vCPUs (AMD EPYC, Intel Xeon).", "r²SCAN relaxation of the stack in the DFT code, 10 runs (391 atoms): 173 to 507 s each on 16 vCPUs (AMD EPYC, Intel Xeon)."]}